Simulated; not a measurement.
{"formula": "BaSnV2O8", "space_group": "C2/m", "property": "Mössbauer parameters", "of": {"nucleus": "119Sn"}, "method": {"name": "r²SCAN", "program": "dft", "known_error": "In our tests its isomer shifts missed 27 measured ones by 0.12 mm/s on average, and its splittings were typically a quarter off, and too large for tin(II)."}, "notes": ["The parameters are for atoms at rest. Velocities are for the γ ray of 23.87 keV. The splitting has the sign of eQVzz, for the excited level's tabulated quadrupole moment Q of −132 mb (Stone, IAEA, INDC(NDS)-0833, 2021).", "The isomer shift is against CaSnO₃ or SnO₂, from the density at the nucleus by a straight line that is fitted to the measured shifts of 27 sites. How well it ranks similar crystals hasn't been tested.", "Spin–orbit coupling is left out, which can move the gradients at and beside Sn. In our tests it moved some heavy elements' by next to nothing, and Bi's in Bi₂Se₃ by over half.", "Where the asymmetry is near 1, the signs and Vzz's axis say little.", "The remaining notes are on the crystal's structure and ground state.", "In our tests on thirteen oxides of pentavalent V, the gap in r²SCAN was from 13% narrower than the measured one to 30% wider, and more often wider."], "values": {"sites": {"Sn": {"isomer_shift_mm_per_s": -0.03, "quadrupole_splitting_mm_per_s": 0.19, "Vzz_1e21_V_per_m2": -2.04, "asymmetry": 0.94, "Vzz_axis": "at 35° to its shortest bond (to O)"}}}, "structure": {"cell": {"a": 8.68, "b": 5.67, "c": 7.754, "beta": 93.83}, "sites": [["Ba", "2a", 0, 0, 0], ["Sn", "2c", 0, 0, 0.5], ["V", "4i", 0.3736, 0, 0.7109], ["O", "4i", 0.2324, 0, 0.55], ["O", "4i", 0.3087, 0, 0.9066], ["O", "8j", 0.0158, 0.2444, 0.3065]], "relaxed_in": "r²SCAN", "starting_structure": "a calculated one, made by putting other elements into a structure from the Materials Project or the Crystallography Open Database and relaxing it with the learned potential PET-OMat"}, "ground_state": {"method": "r²SCAN", "program": "dft", "energy_above_hull_meV_per_atom": 0, "magnetic_order": "none"}, "notes_on_the_results": {"notes": ["By Löwdin's projections, Sn's valence shell holds 0.78 s and 1.43 p electrons, of which the p orbital along the axis of Vzz holds 0.48 electrons, and the two across it 0.48 each on average. These counts move charge from anions to cations, so they compare only between sites with like neighbours, and to about 0.03 electron. In our tests an imbalance of under 0.2 electron followed the gradient poorly. In a few test crystals an s electron was worth about +3.6 mm/s of shift, and a p electron −0.4."]}, "run_times": {"this_property": ["r²SCAN single point with electric field gradients (12 atoms, 196 k-points): 20 s on 4 vCPUs (AMD EPYC).", "r²SCAN single point (12 atoms, 196 k-points): 22 s on 4 vCPUs (AMD EPYC).", "Together these used 2.8 vCPU-minutes."]}}